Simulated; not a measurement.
{"formula": "HfMnSb2", "space_group": "P-3m1", "property": "magnetic moments under pressure", "method": {"name": "r²SCAN, from cells of slightly less and more volume with the shape and atoms relaxed, at 0 K", "program": "dft", "known_error": "In our tests of r²SCAN on three strongly magnetic metals, the net moment's fall with pressure was within 12% of the measured one in two of them, but three times too small in YFe₂, and in 29 crystals whose d ln m/d ln V was 1 or more, another meta-GGA found no magnetic order in half, and typically differed by a factor of two in the rest."}, "notes": ["The values leave out spin–orbit coupling.", "The remaining notes are on the crystal's structure and ground state.", "r²SCAN can give a metal moments that are too large, or that the real one lacks, and can choose the wrong order."], "structure": {"cell": {"a": 4.076, "c": 6.514}, "sites": [["Hf", "1a", 0, 0, 0], ["Mn", "1b", 0, 0, 0.5], ["Sb", "2d", "1/3", "2/3", 0.2636]], "relaxed_in": "r²SCAN", "starting_structure": "a calculated one from the Materials Cloud three-dimensional crystals database, as copied in the data set Massive Atomic Diversity"}, "values": {"log_moment_slope_with_log_volume": 0.42, "hydrostatic_bulk_modulus_GPa": 67.8}, "ground_state": {"method": "r²SCAN", "program": "dft", "energy_above_hull_meV_per_atom": 0, "magnetic_order": "ferromagnetic"}, "notes_on_the_results": {"notes": ["With 2% less and more volume (steps of 0.02 in ln V), and the shape and atoms relaxed, in the same magnetic order, the pressure changes by +1.41 and −1.30 GPa, which is a bulk modulus of 67.8 GPa. Each 1% of volume changes a by 0.36% and c by 0.28%.", "The integral of the spin density's size, which is 1.18 μB per atom, changes by −0.90% when squeezed and by +0.80% when stretched, so d ln m/d ln V is 0.42. The net moment changes by −0.054 and +0.049 μB per formula unit."]}, "run_times": {"this_property": ["r²SCAN relaxation in a fixed cell, 5 runs (4 atoms, 2,560 k-points, spin-polarised): from 37 s (1 step) to 74 s (3 steps) on 16 vCPUs (AMD EPYC), summing to 4.2 min."]}}